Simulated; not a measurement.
{"formula": "MgCuBi", "space_group": "F-43m", "property": "Seebeck coefficient against doping and temperature", "of": {"carriers": "electrons"}, "method": {"name": "Boltzmann equation at a constant relaxation time, on HSE06's bands with spin–orbit coupling, as our own script fitted them to its levels and r²SCAN's", "program": "The DFT code and BoltzTraP2 26.3.1", "known_error": "In our tests on five undoped semimetals at 300 K, it had the wrong sign in two, and missed the measured coefficients by 8 to 79 μV/K, while it gave another, Fe₂VAl, a false gap of about 1 eV. In later tests with the DFT code on ScAs and WSi₂, whose bands overlap by over 1 eV, it had the right signs, and missed their small coefficients by up to 7 μV/K. Our only test on a doped crystal whose bands overlap by over 0.1 eV in r²SCAN was Cu₃SbSe₄, which is really a semiconductor, and there it missed measured coefficients by up to 370 μV/K."}, "notes": ["Each mass is that of one parabolic band with as many electrons and the same conductivity or Seebeck coefficient. Those are of the electrons alone, and count the undoped crystal's own among them.", "While one sign of carrier conducts, the coefficient depends on how the relaxation time changes with energy, and not on its length. The second set of values has scattering in proportion to the density of states, which in doped crystals missed measurements by more, nearly always falling short, and sometimes had the wrong sign. Among undoped semimetals it had the measured sign in CoSi, NbP, NbAs, TaAs and ScAs, but on r²SCAN's bands not in Fe₂VAl.", "Doping only moves the Fermi level in the static crystal's bands, which is crude at 10²¹ per cm³. Phonon drag and polarons are left out, and whether the crystal can be so doped or so heated isn't calculated."], "caution": "Some of these results are doubtful; see the notes after them.", "values": {"net_doping_per_cm3": [1e+18, 1e+19, 1e+20, 1e+21], "seebeck_coefficient_microvolt_per_K": {"300 K": [-3, -3, -3, -4], "600 K": [-5, -5, -6, -9], "900 K": [-8, -8, -8, -14]}, "seebeck_coefficient_with_scattering_by_density_of_states_microvolt_per_K": {"300 K": [-2, -2, -2, -3], "600 K": [-4, -4, -4, -5], "900 K": [-6, -6, -7, -8]}, "conductivity_over_relaxation_time_1e18_per_ohm_m_s": {"300 K": [220, 220, 220, 240], "600 K": [220, 220, 220, 240], "900 K": [220, 220, 220, 240]}, "undoped_seebeck_coefficient_microvolt_per_K": {"300 K": -3, "600 K": -5, "900 K": -8}, "undoped_seebeck_coefficient_with_scattering_by_density_of_states_microvolt_per_K": {"300 K": -2, "600 K": -4, "900 K": -6}, "undoped_conductivity_over_relaxation_time_1e18_per_ohm_m_s": {"300 K": 220, "600 K": 220, "900 K": 220}, "undoped_carriers_of_each_sign_per_cm3": {"300 K": 1.3e+21, "600 K": 1.3e+21, "900 K": 1.3e+21}, "fermi_level_above_the_conduction_band_bottom_eV": {"300 K": [0.71, 0.71, 0.72, 0.87], "600 K": [0.71, 0.71, 0.72, 0.87], "900 K": [0.71, 0.71, 0.72, 0.86]}, "conductivity_mass_in_electron_masses": {"300 K": [0.3, 0.3, 0.3, 0.32], "600 K": [0.3, 0.3, 0.3, 0.32], "900 K": [0.3, 0.3, 0.3, 0.32]}, "seebeck_mass_in_electron_masses": {"300 K": [0.61, 0.61, 0.62, 0.65], "600 K": [0.61, 0.61, 0.62, 0.66], "900 K": [0.62, 0.62, 0.62, 0.67]}, "highest_power_factor_over_relaxation_time_1e10_W_per_m_K2_s": {"300 K": 0.47, "600 K": 1.9, "900 K": 4.4}, "doping_at_that_power_factor_per_cm3": {"300 K": 1e+21, "600 K": 1e+21, "900 K": 1e+21}, "seebeck_coefficient_at_that_power_factor_microvolt_per_K": {"300 K": -4, "600 K": -9, "900 K": -14}, "overlap_of_these_bands_eV": 1.8}, "structure": {"cell": {"a": 6.36}, "sites": [["Mg", "4a", 0, 0, 0], ["Cu", "4c", 0.25, 0.25, 0.25], ["Bi", "4b", 0.5, 0.5, 0.5]], "relaxed_in": "r²SCAN", "starting_structure": "a calculated one from the Materials Project"}, "ground_state": {"method": "r²SCAN", "program": "dft", "energy_above_hull_meV_per_atom": 29, "magnetic_order": "none"}, "notes_on_the_results": {"notes": ["The bands are r²SCAN's, corrected by a fit to HSE06's own levels at 58 k-points. Near the edges the fit misses a point that is left out of it by about 3 meV, on average.", "The bands have an overlap of 1.80 eV, against an overlap of 1.55 eV in r²SCAN with spin–orbit coupling. A narrow gap or an overlap can change much with the method, and these results with it.", "Within 0.3 eV of their bottom, the conduction bands have minima at X (3 valleys). Valleys with a barrier of under 15 meV between them count as one.", "BoltzTraP2 interpolated the bands from 688 k-points that symmetry leaves distinct, and misses further points in and around the overlap by about 2 meV.", "If the real crystal has a gap, even HSE06 may leave it too narrow or closed, since the structure was relaxed without one, which can move the bonds that set it.", "The undoped crystal's own electrons and holes change the coefficient by 10 μV/K or more up to 10²¹ per cm³ at 300 K, up to 10²¹ at 600 K and up to 10²¹ at 900 K, and the second set's often at heavier doping and lower temperature too. Those values hang on the overlap, and on giving electrons and holes the same relaxation time.", "The undoped values hang on the overlap, and the coefficient above all on the assumption that electrons and holes have the same relaxation time.", "The highest power factor is sought among the dopings of 10¹⁷ to 10²¹ per cm³ that give the coefficient the carriers' own sign, and leave the Fermi level within 0.5 eV of the overlap. At 300, 600 and 900 K it is still rising at one of those limits. At 300, 600 and 900 K its coefficient is under 100 μV/K in size, so the carriers' own conduction of heat would leave a poor thermoelectric."]}, "run_times": {"this_property": ["r²SCAN+SOC single point with band energies, 4 runs (3 atoms, 9×9×9 k-mesh): from 15 s (bands at 6 k-points) to 31 s (bands at 35 k-points) on 4 vCPUs, summing to 88 s.", "r²SCAN+SOC single point with band energies, 3 runs (3 atoms, 9×9×9 k-mesh): from 12 s (bands at 184 k-points) to 17 s (bands at 245 k-points) on 16 vCPUs (AMD EPYC), summing to 44 s.", "Gaussian-process model of a hybrid's correction to the bands, 3 runs: 1 to 2 s each on 4 vCPUs (AMD EPYC), summing to 5 s.", "HSE06+SOC single point with band energies, 2 runs (3 atoms, 5×5×5 k-mesh, light settings): 3.3 min (bands at 20 k-points) and 3.7 min (bands at 28 k-points) on 16 vCPUs (AMD EPYC).", "BoltzTraP2, band interpolation and Boltzmann transport (3 atoms, 10 bands, 688 irreducible k-points): 38 s on 4 vCPUs (AMD EPYC).", "BoltzTraP2, band interpolation and search for valleys (3 atoms, 10 bands, 688 irreducible k-points): 38 s on 4 vCPUs (AMD EPYC).", "Together these used 2.2 vCPU-hours."]}}